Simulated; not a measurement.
{"formula": "KTl3Be2F8", "space_group": "P-3m1", "property": "effective masses", "method": {"name": "r²SCAN without spin–orbit coupling or phonons, as the bare bands' conductivity masses, averaged over each edge's carriers at 300 K", "program": "The DFT code and BoltzTraP2 26.3.1"}, "notes": ["A carrier's mass is the harmonic mean over directions.", "The distance to the next band is the least at one k-point, among the states within 0.1 eV of the edge.", "Spin–orbit coupling on its heavy atoms can change the masses markedly.", "Coordinates of k are in the reciprocal axes of the conventional cell.", "The remaining notes are on the crystal's structure and ground state.", "Without spin–orbit coupling, the gap in r²SCAN of a halide of Tl or Pb is typically about 10% too narrow.", "With spin–orbit coupling a gap in r²SCAN is usually too narrow, so it needn't be nearer the real one than the gap without."], "caution": "Some of these results are doubtful; see the notes after them.", "values": {"electron_mass_mₑ": 0.54, "electron_masses_by_direction_mₑ": {"in the ab plane": 0.53, "along c": 0.55}, "electron_density_of_states_mass_mₑ": 1.2, "effective_density_of_conduction_states_at_300_K_per_cm3": 3.4e+19, "conduction_bottom_at": "L", "distance_to_the_next_conduction_band_eV": 0.88, "hole_mass_mₑ": 3.1, "hole_masses_by_direction_mₑ": {"in the ab plane": 2.6, "along c": 5.0}, "hole_density_of_states_mass_mₑ": 11, "effective_density_of_valence_states_at_300_K_per_cm3": 9.6e+20, "valence_top_at": "near k = (0.31, 0.31, 0.5)", "distance_to_the_next_valence_band_eV": 0.0}, "structure": {"cell": {"a": 5.819, "c": 7.861}, "sites": [["K", "1a", 0, 0, 0], ["Tl", "1b", 0, 0, 0.5], ["Tl", "2d", "1/3", "2/3", 0.1976], ["Be", "2d", "1/3", "2/3", 0.706], ["F", "2d", "1/3", "2/3", 0.5096], ["F", "6i", 0.1883, 0.8117, 0.7748]], "relaxed_in": "r²SCAN", "starting_structure": "a calculated one, made by putting other elements into a structure from the Materials Project or the Crystallography Open Database and relaxing it with the learned potential PET-OMat"}, "ground_state": {"method": "r²SCAN", "program": "dft", "energy_above_hull_meV_per_atom": 14, "magnetic_order": "none"}, "notes_on_the_results": {"notes": ["The valence band comes within 0.02 eV of its top at L too.", "HSE06 puts a band edge in another valley, so the masses may differ from these."], "on_the_method": {"known_error": "We have no test on bands as narrow as its holes', whose masses depend strongly on the functional, and whose real carriers often hop as small polarons."}}, "run_times": {"this_property": ["r²SCAN single point with band energies (14 atoms, 48 k-points, bands at 38 k-points): 12 s on 4 vCPUs (Intel Xeon).", "r²SCAN single point with band energies, 5 runs (14 atoms, 48 k-points): from 3 s (bands at 178 k-points) to 14 s (bands at 320 k-points) on 16 vCPUs, summing to 33 s.", "BoltzTraP2, band interpolation and Boltzmann transport (14 atoms, 5 bands, 582 irreducible k-points): 17 s on 4 vCPUs (Intel Xeon).", "Together these used 11 vCPU-minutes."]}}